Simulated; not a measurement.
{"formula": "Co2NpBr8", "space_group": "C2/m", "property": "band gap", "method": {"name": "HSE06, without phonons or spin–orbit coupling", "program": "dft", "known_error": "We have no test on such magnets, and in our tests on four magnetic dioxides of actinides HSE06 missed the measured gap by 0.3 eV on average."}, "notes": ["The least direct gap is taken within one spin.", "Whether the gap is direct is judged in the zone of the magnetic cell, which is twice as large as the crystal's primitive cell and folds its bands.", "Spin–orbit coupling, which is left out, splits a partly filled f shell, and may change this gap markedly.", "The remaining notes are on the crystal's structure and ground state.", "A partly filled 5f shell has several states in r²SCAN, and a calculation can end in one that is up to 0.1 eV per atom above the lowest, with another gap and another ranking of the magnetic orders.", "The ground state's moments on neptunium are the spins alone, without the orbital moments that spin–orbit coupling brings. The real moments on neptunium, and their order, may be quite different, or they may vanish.", "r²SCAN puts the filled 5f levels of neptunium too high and the empty ones too low, so the real gap may be much wider than r²SCAN's, as it was by 1.5 to 2 eV in our tests of three dioxides.", "r²SCAN+U+rVV10 can choose the wrong magnetic order, or give one to a crystal that really has none."], "caution": "The crystal's structure or ground state is in some doubt; see the notes after the results.", "structure": {"cell": {"a": 13.621, "b": 7.82, "c": 6.473, "beta": 93.25}, "sites": [["Co", "4i", 0.178, 0, 0.621], ["Np", "2a", 0, 0, 0], ["Br", "4i", 0.1756, 0, 0.2421], ["Br", "4i", 0.3424, 0, 0.7295], ["Br", "8j", 0.0829, 0.2422, 0.7491]], "relaxed_in": "r²SCAN+U+rVV10 (U = 2.3 eV on Co)", "starting_structure": "a calculated one from the Alexandria database"}, "values": {"band_gap_eV": 1.9, "gap_type": "indirect, but nearly direct", "least_direct_gap_eV": 1.92, "band_gap_with_spin_orbit_eV": null, "sizes_of_the_largest_moments_within_atomic_spheres_μB": {"Np": 3.0, "Co": 2.57}}, "ground_state": {"method": "r²SCAN+U+rVV10", "program": "dft", "energy_above_hull_meV_per_atom": 88, "band_gap_eV": 1.0, "band_gap_with_spin_orbit_eV": 0.97, "magnetic_order": "ferrimagnetic"}, "notes_on_the_results": {"notes": ["Both edges belong to the majority spin.", "HSE06 with spin–orbit coupling isn't set up here for magnets. The change that the coupling makes in r²SCAN+U+rVV10 would leave a gap of 1.87 eV, but what it does to this partly filled shell there needn't hold in HSE06.", "The remaining notes are on the crystal's structure and ground state.", "The crystal's relaxation moved far from the starting structure."]}, "run_times": {"this_property": ["HSE06 single point with band energies, with its SCF unconverged (22 atoms, 12 k-points, bands at 8 k-points, spin-polarised): 1.9 min on 32 vCPUs (Intel Xeon).", "HSE06 single point with band energies, 2 runs (22 atoms, 12 k-points, bands at 8 k-points, spin-polarised): 13 to 23 min each on 32 vCPUs (Intel Xeon).", "PBEsol+U single point, 2 runs (22 atoms, 6 k-points, spin-polarised): 36 s to 6.7 min each on 4 vCPUs (Intel Xeon).", "PBEsol+U search for the lowest filling of the orbitals (22 atoms, 6 k-points, spin-polarised, light settings): 5.8 min on 4 vCPUs (Intel Xeon).", "Together these used 21 vCPU-hours."]}}